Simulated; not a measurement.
{"fragment": "IrF5", "formula": "IrF5", "face": "Ir(100)", "about": "Part of a network of reactions for the thermal atomic layer deposition of Ir on itself. The slab was cut from the crystal at rev-vdW-DF2's lattice (a = 3.859 Å), and is 7.7 Å thick, with its lowest 60% of atoms held. In rev-vdW-DF2 its surface energy is 22% above that of the lowest face that was tried, (111). In rev-vdW-DF2's tests of this slab with Cl, CO and an adatom, a finer k-mesh than the energies' moved an energy of adsorption by up to 0.009 eV (0.5%), a wider cell (where the site was the same) by 0.02 eV (0.9%), and more held layers by 0.06 eV (3.3%), where the percentages are of those energies' mean size. This face is as it was cut. A real clean Ir(100) takes on a denser, nearly hexagonal top layer, which many adsorbates undo, and which wasn't calculated.", "method": "Plane-wave PAW DFT. rev-vdW-DF2 made the structures and vibrations, from starts that learned potentials proposed, and r²SCAN+rVV10, optB88-vdW and RPBE are single points on those structures. optB88-vdW is close kin to rev-vdW-DF2, so their agreement shows little, and RPBE has no dispersion, so it binds large fragments too weakly. A star marks what is adsorbed. Each fragment is alone in its cell on a clean face, where a film that grows is crowded and rough. Energies are electronic, with no zero-point energy unless they say so. The slab is Ir80, with its lowest 48 atoms held, in a cell of 1.19 nm² by 25 Å, with a dipole correction. Its k-mesh is 2×2 shifted for structures and 3×3 shifted for energies, which are extrapolated from a Gaussian smearing of 0.2 eV. Each energy had a search for lower electronic states. rev-vdW-DF2's also tested for a magnet, and the other methods have spin only where it found one. Free molecules and solids were relaxed in rev-vdW-DF2 too, in cells and meshes of their own, and each method has one cutoff for them and the slab. Atoms count as bonded within 1.22 times the sum of their covalent radii plus 0.1 Å, and hollows of different stacking aren't told apart. Wavenumbers are with the slab held still, so by the reduced mass the stretch of a bond to one of its atoms is too low, by up to about half where that atom is much the lighter.", "search": "The learned potential PET-MAD relaxed 112 starts, which were made by docking it at random sites. It then tried 96 changes to the lowest. Another learned potential relaxed 144 more starts. DFT relaxed 2 of the proposed structures.", "known_errors": ["Against 9 binding energies of H, O and small molecules on Ru, Rh and Ir, derived from measurements, the mean absolute error was 0.33 eV (29% of the mean size) in rev-vdW-DF2, 0.49 (43%) in r²SCAN+rVV10, 0.33 (29%) in optB88-vdW and 0.29 (25%) in RPBE. In rev-vdW-DF2, all of them were too strong. RPBE's error is mostly that of NH₃ and two alkanes, which it binds too weakly or not at all. In rev-vdW-DF2, 7 differences between them of over 0.2 eV (0.61 on average) were 25% off, and 100% had the right sign. So rev-vdW-DF2 missed our pass mark (0.2 eV and 25%, with differences under 50% off and 85% right in sign). Trends between faces are barely tested. No measured case had a halogen, a precursor or a large ligand, or was on Mo or a compound.", "In all 26 whole reactions that were checked against tabulated enthalpies (of metal halides, carbonyls and RuO₄), all four methods put the way from the gaseous precursor to the film too far uphill, by a mean 1.6 to 1.9 eV a molecule (47% to 57% of the mean size). Their spread doesn't show this error, and how it's shared among the steps is unknown.", "A random 75 early fragments were searched again, about three times as hard and from another seed. In rev-vdW-DF2 that found a state over 0.1 eV lower (3% of a mean formation energy) in 6 of them, by at most 0.8 eV. The larger ones among them had had about 50 to 65 starts on PET-MAD, where later ones have 112."], "first_starts_that_became_something_else_on_PET-MAD": {"IrF4* + F*": 13}, "adsorption_energy_eV": {"reaction": "IrF5(g) → IrF5*", "unpaired_electrons_in_the_gas": 2, "rev-vdW-DF2": -4.16, "r²SCAN+rVV10": -4.77, "optB88-vdW": -4.21, "RPBE": -2.74, "range": "2.03 eV, 51% of their mean size (0.61 eV without RPBE)", "signs": "agree"}, "formation_energy_eV": {"reaction": "Ir(solid) + 5 HF(g) → IrF5* + 2.5 H2(g)", "rev-vdW-DF2": 2.17, "r²SCAN+rVV10": 1.55, "optB88-vdW": 1.74, "RPBE": 3.37, "range": "1.82 eV, 82% of their mean size (0.62 eV without RPBE)", "signs": "agree"}, "desorption": {"about": "Whole, by detailed balance with an ideal gas, assuming that every collision sticks with no barrier, on 15 sites a nm². It may react sooner. The adsorbate's atoms vibrate harmonically on a rigid slab, with imaginary modes and those under 50 cm⁻¹ raised to that, which understates the entropy of what is loosely bound.", "°C": [200, 300, 400], "rev-vdW-DF2_zero_point_change_on_adsorbing_eV": 0.01, "free_energy_of_adsorption_at_10_Pa_eV": {"rev-vdW-DF2": [-2.68, -2.38, -2.08], "r²SCAN+rVV10": [-3.29, -2.99, -2.7], "optB88-vdW": [-2.73, -2.43, -2.14], "RPBE": [-1.26, -0.96, -0.67]}, "log10_rate_constant_per_s": {"rev-vdW-DF2": [-24.8, -17.3, -12.0], "r²SCAN+rVV10": [-31.4, -22.7, -16.6], "optB88-vdW": [-25.4, -17.8, -12.4], "RPBE": [-9.7, -4.8, -1.4], "range": [21.7, 17.9, 15.2], "range_without_RPBE": [6.6, 5.4, 4.6]}}, "in_rev-vdW-DF2": {"bonded": "Ir to 4 Ir; F to 1 Ir (×4)", "bonds_to_the_slab_Å": {"Ir1–Ir(s)": [2.85, 2.85, 2.85, 2.85], "F3–Ir(s)": [2.15], "F4–Ir(s)": [2.15], "F5–Ir(s)": [2.15], "F6–Ir(s)": [2.15]}, "own_bonds_Å": {"Ir1–F2": 1.91, "Ir1–F3": 2.01, "Ir1–F4": 2.01, "Ir1–F5": 2.01, "Ir1–F6": 2.01}, "bader_charge_e": -1.19, "bader_charges_e": {"Ir1": 1.49, "F2": -0.5, "F3": -0.54, "F4": -0.54, "F5": -0.54, "F6": -0.54}, "work_function_eV": {"clean": 5.81, "with_it": 6.62}, "d_band_centre_of_the_bonded_atoms_when_clean_eV": -2.02, "largest_move_of_a_slab_atom_Å": 0.09, "wavenumbers_cm-1": "39 39 70 127 134 141 142 210 210 267 268 308 317 480 480 484 484 596", "poses_and_their_eV_above_it_on_the_structures_mesh": [["Ir to 4 Ir; F to 1 Ir (×4)", 0.0], ["Ir to 1 Ir; F to 1 Ir (×4)", 0.0]], "structure_Å": "Ir1 0.00 0.00 2.13; F2 0.00 0.00 4.03; F3 -1.42 1.42 2.23; F4 -1.42 -1.42 2.23; F5 1.42 -1.42 2.23; F6 1.42 1.42 2.23; Ir(s) 1.39 1.39 0.08; Ir(s) 1.39 -1.39 0.08; Ir(s) -1.39 1.39 0.08; Ir(s) -1.39 -1.39 0.08"}, "run_times": ["a search for a fragment's poses with the learned potential PET-MAD (86 atoms): 729 s on 16 vCPUs (Intel Xeon).", "relaxations with a learned potential, and not DFT (86 atoms): 28 s on one shared H100.", "rev-vdW-DF2 relaxation of a slab, 3 runs (80 to 86 atoms): 58 to 142 s each on 16 vCPUs (AMD EPYC, Intel Xeon).", "rev-vdW-DF2 single point on a slab, with a search for lower electronic states, 4 runs (80 to 86 atoms): 29 to 641 s each on 16 vCPUs (AMD EPYC, Intel Xeon).", "r²SCAN+rVV10 single point on a slab, with a search for lower electronic states, 2 runs (80 to 86 atoms): 193 to 390 s each on 16 vCPUs (AMD EPYC).", "optB88-vdW single point on a slab, with a search for lower electronic states, 2 runs (80 to 86 atoms): 49 to 96 s each on 16 vCPUs (AMD EPYC).", "RPBE single point on a slab, with a search for lower electronic states, 2 runs (80 to 86 atoms): 56 to 85 s each on 16 vCPUs (AMD EPYC).", "rev-vdW-DF2 force constants of an adsorbate by finite differences in the DFT code (86 atoms): 951 s on 16 vCPUs (Intel Xeon)."]}